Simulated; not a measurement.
{"formula": "La5N4F", "space_group": "Immm", "property": "surface energy and work function", "of": {"face": "(0 1 1)", "terminations": ["La, with N at 0.44 Å beneath it as cut", "F, with La at 0.55 Å beneath it as cut"]}, "method": {"name": "r²SCAN on a slab", "program": "dft", "known_error": "In our r²SCAN tests, work functions were 0.2 eV too low on average and up to 0.7 (37 faces of 16 crystals), and five elements' mean surface energies within 21% of measurement; compounds' are untested."}, "notes": ["The surface stress is rough: in our test on one face of a metal, it went from 0.8 to 1.9 N/m with the mesh and the thickness.", "The cut breaks 11.0 La–N (2.64 to 2.65 Å) and 8.3 La–F (2.64 to 2.77 Å) bonds per nm², for the two new faces together.", "The slab's two sides differ, so its energy and stress are their means, and any pair of numbers is in the order of the terminations.", "The slab is bare and stoichiometric. A learned potential (PET-OMat) chose its cut and starting positions, from which r²SCAN relaxed it, with its middle held. A reconstruction may have been missed, and no other thickness was tried."], "caution": "Some of these results are doubtful; see the notes after them.", "values": {"mean_surface_energy_J_per_m2": 0.69, "work_function_eV": [2.5, 1.28], "mean_tensile_surface_stress_averaged_over_directions_N_per_m": 1.5, "outer_atoms_move_out_from_slab_middle_A": [{"La": -0.03}, {"F": -0.18}]}, "structure": {"cell": {"a": 3.715, "b": 5.285, "c": 18.766}, "sites": [["La", "2a", 0, 0, 0], ["La", "4i", 0, 0, 0.1996], ["La", "4i", 0, 0, 0.3907], ["N", "4j", 0.5, 0, 0.0961], ["N", "4j", 0.5, 0, 0.3052], ["F", "2d", 0.5, 0, 0.5]], "relaxed_in": "r²SCAN", "starting_structure": "a calculated one from the Alexandria database", "slab": {"atoms": 30, "thickness_A": 15.3, "surface_cell": {"a": 3.72, "b": 9.92, "gamma": 79.2}}}, "ground_state": {"method": "r²SCAN", "program": "dft", "energy_above_hull_meV_per_atom": 30, "magnetic_order": "none"}, "notes_on_the_results": {"notes": ["Those differ slightly, which adds to the error of any difference between the runs, and can by itself fail a check.", "A work function as low as this is doubtful, and the real one is probably higher.", "Another cut of this face gives 0.67 J/m²."]}, "run_times": {"this_property": ["The learned potential PET-OMat, first guess at the structure, which DFT may not use (10 atoms): 19 s on 4 vCPUs (AMD EPYC).", "The learned potential PET-OMat, screening and relaxations of candidate slabs, 3 runs (at most 112 atoms): from 53 s (1 face) to 4.4 min (14 faces) on 16 vCPUs (Intel Xeon), summing to 6.2 min.", "r²SCAN relaxation in a fixed cell, 6 runs (cell with vacuum): from 67 s (40 atoms, 35 k-points, 7 steps) to 5.8 min (60 atoms, 20 k-points, 7 steps) on 16 vCPUs, summing to 23 min.", "r²SCAN single point, 11 runs: from 51 s (20 atoms, 765 k-points) to 6.4 min (60 atoms, 40 k-points, cell with vacuum) on 16 vCPUs, summing to 28 min.", "r²SCAN single point (40 atoms, 88 k-points, cell with vacuum): 74 s on 16 vCPUs (AMD EPYC).", "Together these used 16 vCPU-hours.", "These runs were for 6 cuts of its faces together."]}}